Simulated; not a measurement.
{"formula": "Mg4ZnO4(OH)2", "space_group": "P-3m1", "property": "effective masses", "method": {"name": "r²SCAN+rVV10 without spin–orbit coupling or phonons, as the bare bands' conductivity masses, averaged over each edge's carriers at 300 K", "program": "The DFT code and BoltzTraP2 26.3.1", "known_error": "We have no test on bands as narrow as its holes', whose masses depend strongly on the functional, and whose real carriers often hop as small polarons, while in our tests the electrons' masses of 12 semiconductors were 8% off HSE06's."}, "notes": ["A carrier's mass is the harmonic mean over directions.", "The distance to the next band is the least at one k-point, among the states within 0.1 eV of the edge.", "Values are capped at 50 mₑ. A heavier mass is only rough, and the interpolation's noise can make it far too light.", "The remaining notes are on the crystal's structure and ground state.", "The gap in r²SCAN+rVV10 is typically 20 to 30% too narrow, by our tests."], "values": {"electron_mass_mₑ": 0.41, "electron_masses_by_direction_mₑ": {"in the ab plane": 0.39, "along c": 0.45}, "electron_density_of_states_mass_mₑ": 0.4, "effective_density_of_conduction_states_at_300_K_per_cm3": 6.3e+18, "conduction_bottom_at": "Γ", "distance_to_the_next_conduction_band_eV": 0.69, "hole_mass_mₑ": 3.2, "hole_masses_by_direction_mₑ": {"in the ab plane": 2.1, "along c": "over 50"}, "hole_density_of_states_mass_mₑ": 5.5, "effective_density_of_valence_states_at_300_K_per_cm3": 3.2e+20, "valence_top_at": "A", "distance_to_the_next_valence_band_eV": 0.0}, "structure": {"cell": {"a": 3.012, "c": 14.555}, "sites": [["Mg", "2d", "1/3", "2/3", 0.1664], ["Mg", "2d", "1/3", "2/3", 0.6674], ["Zn", "1a", 0, 0, 0], ["O", "2c", 0, 0, 0.2493], ["O", "2d", "1/3", "2/3", 0.4054], ["O", "2d", "1/3", "2/3", 0.9146], ["H", "2d", "1/3", "2/3", 0.4712]], "relaxed_in": "r²SCAN+rVV10", "starting_structure": "a calculated one, made by putting other elements into a structure from the Materials Project or the Crystallography Open Database and relaxing it with the learned potential PET-OMat"}, "ground_state": {"method": "r²SCAN+rVV10", "program": "dft", "energy_above_hull_meV_per_atom": 27, "magnetic_order": "none"}, "notes_on_the_results": {"notes": ["The valence band comes within 0.02 eV of its top at Γ too.", "Holes, whose edge lies at A: 2.15 mₑ in the ab plane and 16000 along c, with a harmonic mean of 3.23. Their band comes within 0.02 eV of that edge at Γ, where the gap counts as direct. Their density-of-states mass, with all bands and valleys, is 5.48 mₑ. Two bands meet at the edge, to within 5 meV."]}, "run_times": {"this_property": ["r²SCAN+rVV10 single point with band energies, 3 runs (13 atoms, 128 k-points): from 4 s (bands at 1 k-point) to 9 s (bands at 62 k-points) on 4 vCPUs (Intel Xeon), summing to 19 s.", "r²SCAN+rVV10 single point with band energies, 3 runs (13 atoms, 128 k-points): from 6 s to 8 s (both of those: bands at 320 k-points) on 16 vCPUs (Intel Xeon), summing to 21 s.", "BoltzTraP2, band interpolation and Boltzmann transport (13 atoms, 3 bands, 229 irreducible k-points): 6 s on 4 vCPUs (Intel Xeon).", "Together these used 7.3 vCPU-minutes."]}}